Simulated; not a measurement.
{"material": "amorphous B₅₁Mg₂₆Si₁₃Ca₁₀ oxide", "nominal_atomic_percent": {"B": 21.38, "Ca": 4.19, "Mg": 10.9, "O": 58.07, "Si": 5.45}, "how_its_cells_were_made": "The learned potential PET-MAD-S 1.6 cooled 6 melts of about 101 atoms (starting temperature 2400 to 3200 K) at 67 to 89 K/ps, with its pressure corrected to DFT's, to 45% of their starting temperature, and then to 300 K in a few ps. VASP, in r²SCAN+rVV10 without spin, then relaxed each glass's atoms and volume at 0 K. Springs kept the hot anions from pairing. So fast a quench leaves more disorder than a real glass has, and the composition may really crystallise or unmix.", "cell": "Number 2 of 6. One cell's values scatter about the glass's.", "atoms_in_the_cell": {"B": 22, "Ca": 4, "Mg": 11, "O": 58, "Si": 5}, "structure": {"method": "A learned potential's quench, last relaxed in r²SCAN+rVV10 by our DFT code.", "cubic_cell_side_angstrom": 10.521, "positions_angstrom": {"B": [[1.93, 0.54, 6.44], [1.58, 7.37, 9.39], [2.76, 7.12, 1.0], [2.6, 3.38, 9.18], [6.55, 8.93, 0.19], [5.96, 3.67, 6.13], [3.21, 5.87, 3.1], [4.38, 7.81, 0.3], [7.25, 4.68, 2.63], [9.78, 8.35, 1.33], [9.08, 0.56, 8.27], [4.75, 1.0, 1.08], [10.01, 4.13, 1.21], [8.41, 3.99, 7.15], [0.71, 1.81, 9.06], [8.58, 3.87, 9.63], [8.63, 9.05, 9.67], [9.86, 2.62, 3.09], [4.26, 10.41, 6.8], [2.78, 1.81, 10.31], [6.49, 10.16, 2.06], [8.69, 7.89, 5.35]], "Ca": [[5.12, 4.36, 0.88], [5.93, 2.2, 8.78], [1.61, 10.03, 1.32], [9.32, 10.13, 3.97]], "Mg": [[2.06, 3.61, 2.11], [0.4, 6.64, 2.58], [0.12, 8.72, 7.39], [7.65, 7.1, 2.54], [7.09, 1.99, 3.98], [7.38, 7.35, 7.65], [9.28, 5.4, 4.96], [3.82, 3.79, 4.74], [7.58, 2.06, 1.16], [0.71, 3.3, 6.67], [9.64, 6.47, 9.96]], "O": [[2.47, 6.76, 2.36], [1.33, 10.19, 7.18], [0.63, 2.97, 3.5], [2.05, 4.45, 5.87], [8.36, 5.09, 3.32], [7.36, 9.75, 10.01], [3.0, 4.63, 8.66], [3.32, 6.09, 4.45], [3.37, 8.51, 0.93], [9.39, 4.57, 0.04], [5.6, 1.87, 0.51], [4.77, 4.11, 6.73], [8.32, 7.7, 9.3], [0.45, 7.21, 8.69], [1.26, 3.0, 8.58], [6.75, 8.82, 1.6], [7.87, 2.8, 9.92], [5.81, 3.24, 4.89], [1.4, 1.14, 10.03], [6.88, 3.37, 2.42], [6.92, 8.94, 6.88], [5.48, 8.29, 10.17], [7.89, 0.9, 7.67], [7.24, 0.45, 5.15], [3.39, 0.99, 0.78], [0.57, 6.18, 4.52], [4.56, 6.55, 7.61], [4.1, 9.06, 6.93], [9.05, 1.98, 3.87], [9.35, 9.78, 8.59], [1.09, 0.41, 3.31], [0.11, 8.65, 2.34], [8.41, 6.72, 6.1], [2.49, 3.22, 0.2], [1.56, 7.05, 0.21], [9.27, 7.06, 1.33], [7.09, 3.63, 6.92], [9.41, 3.92, 6.26], [5.43, 0.53, 7.14], [3.46, 2.18, 9.08], [2.19, 7.17, 6.46], [3.63, 4.68, 2.65], [2.99, 2.35, 3.69], [3.99, 6.49, 0.42], [5.17, 0.0, 1.94], [7.46, 0.48, 2.39], [2.72, 7.93, 8.87], [3.3, 0.7, 6.28], [1.23, 1.58, 5.71], [0.5, 4.82, 1.71], [9.59, 9.21, 0.29], [5.6, 4.54, 9.18], [10.0, 1.56, 8.49], [9.56, 2.9, 1.72], [8.69, 4.51, 8.41], [9.61, 8.79, 5.8], [8.21, 8.04, 4.08], [6.5, 5.66, 2.02]], "Si": [[1.58, 1.71, 4.07], [3.4, 7.71, 7.42], [1.93, 5.98, 5.37], [4.49, 4.98, 8.14], [6.94, 10.48, 6.62]]}}, "density": {"method": "The volume that VASP's r²SCAN+rVV10 gave after the learned potential's quench.", "known_error": "It was 4% from the measured density (root mean square) in 45 oxide glasses and dense films.", "g_per_cm3": 2.47}, "thermal_conductivity": {"method": "Calculated by the harmonic theory of Allen and Feldman, in r²SCAN+rVV10 without spin, by our plane-wave PAW DFT code. That relaxed the cell's atoms again at its volume, to 0.003 eV/Å, and found its force constants by perturbation theory, at 500 eV and Γ. They were interpolated to 4×4×4 wavevectors, with the long-ranged forces of the Born charges. A mode's diffusivity sums its couplings to the others by the heat flux, and we gave that sum's delta function a Gaussian's standard deviation of 1.6 meV, which is four spacings of the lower half of the modes. The modes have Bose–Einstein statistics, and the structure is frozen at every temperature. Anharmonicity, the long free paths of sound waves, any electrons' heat and a film's interfaces are left out.", "known_error": "It usually reads low, and it failed its check on films. For about 55 bulk oxide glasses at room temperature, it gave a median 0.8 of the measured value, and 0.65 to 1.1 for eight in ten. About a quarter of those were measured as diffusivities, which we multiplied by our own heat capacities. For 19 oxide and nitride films the median was 0.8 too, but that range was 0.5 to 1.6, and it predicted the changes between one laboratory's films no better than assuming none. In–Zn and In–Ga–Zn oxides read 0.45 to 0.75, and no oxide of Hf or Zr could be checked. Other temperatures are nearly unchecked, and the cold values can be much lower still, as Si₃N₄'s was at 100 K.", "at_300_k_w_per_m_k": 0.821, "along_x_y_and_z_at_300_k_w_per_m_k": [0.875, 0.667, 0.922], "by_temperature_w_per_m_k": {"100 K": 0.428, "150 K": 0.585, "200 K": 0.691, "250 K": 0.766, "300 K": 0.821, "400 K": 0.898, "500 K": 0.949, "600 K": 0.983}}, "dielectric_response": {"method": "Perturbation theory in r²SCAN+rVV10 by our DFT code, on a shifted 2×2×2 mesh, with the ions' part from the harmonic modes at Γ. One soft mode can dominate that part in a cell.", "known_error": "These weren't themselves checked against measurements. In 356 oxide cells both constants were a median 2% above those of a method in VASP, whose static constant erred by about 25% against measured oxides. That one was 1.6 to 1.8 times too high for five of nine films with much La or Zr, and only 0.4 to 0.6 of the four highest measured constants, those of Nb₂O₅, SrTa₂O₆, LaLuO₃ and a bismuth borate.", "electronic_dielectric_constant": 2.47, "static_dielectric_constant": 6.31, "mean_born_charges_e": {"B": 2.14, "Ca": 2.36, "Mg": 2.03, "O": -1.63, "Si": 3.11}}, "run_times": ["r²SCAN+rVV10 relaxation, perturbation theory with a field and Allen–Feldman sums in our DFT code (100 atoms): 377 s on 16 vCPUs (AMD EPYC)."]}